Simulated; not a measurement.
{"formula": "HfZrMo4", "space_group": "F-43m", "property": "orbital make-up of the electronic states", "method": {"name": "r²SCAN, with Löwdin's projections of the states", "program": "our DFT code", "known_error": "In our tests on 61 crystals, our DFT code and VASP agreed within 0.05 eV on a centre and 1 point on a share nine times in ten, but another choice of orbitals often changes a share by 10 to 60% of itself, and typically moves a centre by 0.1 eV, or by 0.3 for an early metal's d and 0.7 for a metal's p."}, "notes": ["Our DFT code projects the states on free atoms' orbitals, made orthogonal by Löwdin's method, and our own script averages over energy, so counts and shares are approximate.", "A shell's centre is the mean energy of the middle 80% of its filled states, over all its element's atoms, and its marks are the means around their 10% and 90% points. Its count includes its share of the bonds, so a formally empty shell has one too.", "Energies are from the Fermi level, and states are counted down to −17 eV. A shell may have gaps between its marks, so its centre is a mean and needn't be a level. Weight in a distant band can pull a mark far out, and the centre too.", "Densities of states are of both spins, and are converged to about 5%, except beside narrow peaks and in dips. Those at the Fermi level are averaged over about 0.1 eV, so beside a steep edge they take in its tail.", "The rest of the states lies in shells that aren't named, such as most elements' outer s, or in no orbital, as between the atoms. Most metals' empty p shells aren't projected on, so their neighbours' counts and shares take in part of that weight.", "These states are calculated without spin–orbit coupling, which would split Hf 5d."], "values": {"filled_shells": {"Hf 5d": {"electrons_per_atom": 2.8, "centre_eV": -1.72, "lower_mark_eV": -3.7, "upper_mark_eV": -0.5}, "Zr 4d": {"electrons_per_atom": 2.9, "centre_eV": -1.7, "lower_mark_eV": -3.7, "upper_mark_eV": -0.5}, "Mo 4d": {"electrons_per_atom": 5.2, "centre_eV": -2.3, "lower_mark_eV": -4.1, "upper_mark_eV": -0.8}}, "states_at_the_fermi_level_per_eV_per_atom": 0.49, "mean_states_per_eV_per_atom_in_ranges_from_the_fermi_level": {"−1.5 to 0 eV": 1.16, "−0.3 to 0 eV": 0.51, "0 to 0.3 eV": 0.49, "0 to 1.5 eV": 0.86}, "shares_at_the_fermi_level_percent": {"Mo 4d": 56, "Zr 4d": 15, "Hf 5d": 14, "the rest": 15}, "states_at_the_fermi_level_per_eV_per_atom_of_its_element": {"Hf 5d": 0.42, "Zr 4d": 0.43, "Mo 4d": 0.41}}, "structure": {"cell": {"a": 7.574}, "sites": [["Hf", "4a", 0, 0, 0], ["Zr", "4c", 0.25, 0.25, 0.25], ["Mo", "16e", 0.625, 0.625, 0.625]], "relaxed_in": "r²SCAN", "starting_structure": "a calculated one from the Materials Project"}, "ground_state": {"method": "r²SCAN", "program": "our DFT code", "energy_above_hull_meV_per_atom": 1, "magnetic_order": "none"}, "notes_on_the_results": {"notes": ["Within 1.5 eV of the Fermi level the density of states, per eV and atom and averaged over about 0.1 eV, is highest (1.68) at −0.90 eV. It stays above half of that from −2.68 to −0.53 eV, which reaches beyond those 1.5 eV. Within 1.5 eV of the Fermi level it is lowest (0.49) at the Fermi level."]}, "run_times": {"this_property": ["Our DFT code, r²SCAN single point with density of states (6 atoms, 8×8×8 k-mesh, 15×15×15 k-mesh for the density of states): 30 s on 4 vCPUs (AMD EPYC)."]}}